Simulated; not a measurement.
{"molecule": "TeCl(OtBu)", "what": "The cross section and rate for the ionisation of (tert-butoxo)chlorotellurium by electrons, with its polarisability, in the gas", "formula": "C4H9ClOTe", "ligands": {"OtBu": "tert-butoxo"}, "about": "Each species is calculated as one molecule in vacuum, in its lowest form found. Molecules are chosen to fill series, and some have never been made.", "series": ["The ions of MCl(OtBu), in the gas", "The ions of Te(OtBu)X, in the gas", "The ions of TeClX, in the gas"], "method": {"structure": "The lowest form found of the neutral, a singlet, from starts that the learned potential OrbMol-v2 proposed. It was relaxed in ωB97X-D3(BJ), in PySCF.", "cross_section": "The binary-encounter-Bethe (BEB) model of Kim and Rudd (Phys. Rev. A 50, 3954), a formula with no fitted constant, on the binding and kinetic energies of Hartree–Fock orbitals from PySCF 2.15.1. Those are in def2-TZVP. The level with the largest share (93%) of the orbital that ωB97X-D3(BJ)'s ion lacks is moved to ωB97M-V's vertical ionisation energy, as is any that lies above that, and the others keep Hartree–Fock's energies, which are often too deep. The rates depend strongly on those levels, so they're rougher than the peak. It's the total over all the ions that a collision gives, but leaves out excitation followed by autoionisation. Orbitals of like energies are listed together. Atoms beyond Ne have that basis uncontracted, and SBKJC core potentials, after Huo and Kim (Chem. Phys. Lett. 319, 576). Ionisation from those cores is left out.", "on_G₀W₀'s_levels": "The same sum, on ωB97X-D3(BJ)'s orbitals in that basis, with their binding energies from PySCF's G₀W₀ (density-fitted, by analytic continuation), and with no level moved. Each estimates a band of the photoelectron spectrum, without spin–orbit coupling, though beyond about 20 eV a real band often breaks up into satellites. Levels that DFT puts deeper than 40 eV only keep DFT's energies, and are marked so. A level's make-up is Löwdin's, in the free atoms' orbitals.", "dipole_and_polarisability": "ωB97M-V without its VV10 term, in PySCF, with all electrons in x2c-TZVPPall and diffuse functions. The polarisability is the electronic part alone, from the dipole in small static fields."}, "checks_against_measurements": ["On 13 measured peak cross sections of main-group molecules (etchants, CO2 and halides of Si, Ga, Ge and Sn), BEB on Hartree–Fock's levels is off by a mean of 1.54 Å² (20.6%), and it misses the limits that were set beforehand (20% in values, 50% in their differences, and 85% of those with the right sign). Its mean signed error is -9.8%, and its largest is 3.71 Å². Its differences between related molecules are 38% off, and 10 of the 11 that are clearly not zero have the right sign. On those 13, BEB on G₀W₀'s levels is off by 22.7%, and misses the limits too. On 7 more (alcohols, oxides of nitrogen and C2H2), which are too few to judge, the two are off by 12.5% and 20.6%, or 16.1% and 19.5% with a rough value for SiMe4.", "The rates, and the cross sections away from the peak, aren't checked.", "On 240 measured photoelectron bands up to 20 eV, of 50 small closed-shell molecules with no metal (matched in order), G₀W₀ is off by a mean of 0.24 eV (1.6%) and at most 1.0 eV, which passes the limit of 3% that was set beforehand. On 58 measured first bands of closed shells, many with heavy atoms, G₀W₀ is off by a mean of 0.15 eV (1.3%) and at most 0.5 eV, which passes the limit of 3% that was set beforehand. Radicals' aren't checked.", "On 16 measured polarisabilities (of hydrides, halides, three metallocenes and OsO4), ωB97M-V is off by a mean of 0.31 Å³ (3.6%), which passes the limit of 6% that was set beforehand, as do its trends. It had no case like this one, so this counts as unchecked."], "vertical_ionisation_energy_eV": {"ωB97M-V": 8.26, "PBE0-D3(BJ)": 8.12, "r²SCAN-D4": 7.99, "B2GP-PLYP-D3(BJ)": 8.15, "CCSD(T)": 8.23}, "Hartree–Fock_orbitals_[binding_eV,kinetic_eV,electrons]": [[8.4, 17.8, 2, "moved to the ionisation energy"], [11.8, 37.6, 2], [12.0, 42.6, 2], [12.8, 28.1, 2], [13.2, 26.0, 4], [14.1, 34.9, 4], [14.2, 31.1, 2], [14.5, 34.5, 2], [15.5, 29.6, 4], [17.0, 28.3, 2], [17.3, 32.4, 4], [20.0, 35.1, 2], [22.4, 27.1, 2], [25.7, 34.8, 4], [29.1, 36.9, 2], [29.6, 17.0, 2], [36.7, 66.2, 2], [305.9, 435.9, 8], [559.8, 794.5, 2]], "BEB_cross_section_Å²": {"10 eV": 0.518, "12 eV": 1.09, "15 eV": 2.82, "20 eV": 7.03, "30 eV": 13.2, "50 eV": 18.2, "70 eV": 19.3, "100 eV": 18.7, "200 eV": 14.7, "500 eV": 8.54, "1000 eV": 5.16}, "its_peak": {"eV": 72, "Å²": 19.3}, "BEB_rate_coefficient_for_Maxwellian_electrons_m³_per_s": {"kT = 2 eV": {"value": 6.6e-16, "with_the_methods'_highest_and_lowest_ionisation_energies": [6.6e-16, 7.7e-16]}, "kT = 3 eV": {"value": 4.5e-15, "with_the_methods'_highest_and_lowest_ionisation_energies": [4.5e-15, 4.9e-15]}, "kT = 5 eV": {"value": 2.7e-14, "with_the_methods'_highest_and_lowest_ionisation_energies": [2.7e-14, 2.8e-14]}, "kT = 10 eV": {"value": 1.3e-13, "with_the_methods'_highest_and_lowest_ionisation_energies": [1.3e-13, 1.4e-13]}}, "on_G₀W₀'s_levels": {"G₀W₀_levels_[binding_eV,kinetic_eV,electrons,make-up]": [[8.2, 19.7, 2, "79% Te 5p"], [10.6, 51.2, 2, "53% O 2p, 22% C 2p"], [11.0, 39.3, 2, "36% Cl 3p, 25% O 2p"], [11.8, 27.9, 2, "72% Cl 3p"], [12.1, 25.3, 2, "62% Cl 3p"], [12.5, 30.8, 2, "46% C 2p, 20% Cl 3p"], [12.9, 38.0, 2, "45% C 2p, 28% H 1s"], [13.2, 30.1, 4, "41% C 2p, 30% H 1s"], [13.6, 33.4, 2, "42% C 2p, 26% H 1s"], [14.4, 29.0, 4, "48% C 2p, 27% H 1s"], [15.7, 30.0, 4, "58% C 2p, 20% H 1s"], [16.1, 32.2, 2, "50% C 2p"], [18.0, 38.1, 2, "25% C 2p"], [20.1, 25.4, 2, "46% Te 5s"], [22.7, 35.4, 4, "46% C 2s, 31% H 1s"], [25.1, 16.1, 2, "71% Cl 3s"], [25.1, 39.1, 2, "47% C 2s"], [30.8, 65.2, 2, "62% O 2s"], [279.9, 435.5, 8, "99% C 1s", "DFT's"], [523.4, 793.9, 2, "100% O 1s", "DFT's"]], "BEB_cross_section_Å²": {"10 eV": 0.531, "12 eV": 1.3, "15 eV": 3.76, "20 eV": 8.74, "30 eV": 15.7, "50 eV": 21.0, "70 eV": 21.9, "100 eV": 21.0, "200 eV": 16.4, "500 eV": 9.44, "1000 eV": 5.68}, "its_peak": {"eV": 70, "Å²": 21.9}, "BEB_rate_coefficient_for_Maxwellian_electrons_m³_per_s": {"kT = 2 eV": 8e-16, "kT = 3 eV": 5.5e-15, "kT = 5 eV": 3.3e-14, "kT = 10 eV": 1.6e-13}, "agreement": "Its first level, at 8.17 eV, is 1% below ωB97M-V's vertical ionisation energy without its spin–orbit shift. Its peak is 14% above that on Hartree–Fock's levels, and its rate at kT = 3 eV is 24% above theirs."}, "in_ωB97M-V": {"dipole_moment_D": 2.48, "mean_polarisability_Å³": 16.1}, "atoms_in_ωB97X-D3(BJ)_Å": "Te 0.000 0.000 0.000; Cl 0.162 -1.300 -1.926; C 2.151 -0.606 2.566; C 1.514 -1.779 1.822; C 1.199 -2.926 2.781; C 2.402 -2.258 0.675; O 0.204 -1.385 1.320; H 1.484 -0.256 3.369; H 3.110 -0.908 3.015; H 2.351 0.231 1.878; H 0.523 -2.583 3.578; H 2.124 -3.307 3.243; H 0.710 -3.750 2.241; H 3.361 -2.629 1.070; H 1.911 -3.070 0.119; H 2.621 -1.439 -0.028", "run_times": ["ωB97X-D3(BJ) relaxations of a neutral species, with its vibrations, and its single points in four functionals and with spin–orbit coupling, and its ions at that structure, its Hartree–Fock orbitals and its dipole in small fields, in PySCF (16 atoms): 954 s on 8 vCPUs (AMD EPYC).", "ωB97X-D3(BJ) single points of a neutral and its cation, with the neutral's Hartree–Fock orbitals and G0W0 levels, in PySCF (16 atoms): 170 s on 8 vCPUs (Intel Xeon)."]}